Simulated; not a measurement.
{"formula": "Y3ScC2", "space_group": "C2/m", "property": "magnetic ground state among collinear orders", "method": {"name": "r²SCAN+rVV10", "program": "dft", "known_error": "On metals with no moment on V to Ni or in an f shell in our tests, it told rightly whether a magnet has a net moment or is an antiferromagnet in 4 of 7, gave moments to 7 of 18 that have no magnetic order, and made weak magnets' moments several times too large. Its competing phases and elements may have used any of our builds. Put on one zero, their energies agreed within 0.13 meV per atom in nine of ten, but about one magnetic run in fifty ended in another state."}, "notes": ["The moments are spins alone, and a site's is that within a sphere whose radius is about 0.4 of its atom's shortest bond.", "r²SCAN+rVV10 can give a metal moments that are too large, or that the real one lacks, and can choose the wrong order."], "caution": "Some of these results are doubtful; see the notes after them.", "structure": {"cell": {"a": 15.675, "b": 3.544, "c": 12.248, "beta": 130.19}, "sites": [["Y", "4i", 0.1351, 0, 0.4512], ["Y", "4i", 0.1379, 0, 0.9465], ["Y", "4i", 0.3624, 0, 0.8006], ["Sc", "4i", 0.3486, 0, 0.2911], ["C", "4i", 0.2452, 0, 0.8671], ["C", "4i", 0.2522, 0, 0.3744]], "relaxed_in": "r²SCAN+rVV10", "starting_structure": "a calculated one from the Alexandria database"}, "values": {"magnetic_order": "ferromagnetic", "kind_of_order_is_decided_in_this_method": false, "net_moment_μB_per_formula_unit": 0.57, "magnetisation_T": 0.052, "site_moments_μB": {"Sc": 0.05}, "spin_polarisation_at_fermi_level_percent": -4, "list_of_orders": [{"order": "parallel spins", "energy_meV_per_magnetic_atom": 0}, {"order": "no moments", "energy_meV_per_magnetic_atom": 31}]}, "ground_state": {"method": "r²SCAN+rVV10", "program": "dft", "energy_above_hull_meV_per_atom": 23}, "notes_on_the_results": {"notes": ["A rougher run with slight opposed spins ended close enough in energy to parallel spins that those may not be the lowest, so the kind of order isn't decided.", "By their coarse meshes of k-points, the list's energies can be several meV off.", "The polarisation is averaged over about 0.1 eV, and is negative since it favours the minority spin.", "This is the lowest state found from seven collinear starts. The list's distances and energies, per magnetic atom, are from rougher runs with fewer k-points, on the structure relaxed from parallel spins. With the two compared states relaxed and with the full k-points, the best other state lies 30 meV per magnetic atom higher. Most of the moment lies outside the spheres of the atoms that count as magnetic, so these energies aren't couplings between those atoms' spins. One rougher run, whose opposed spins are slight within the atomic spheres, ended 7.0 meV per magnetic atom above parallel spins, and isn't counted among the other states. So parallel spins may lead by less or not at all. The atoms that count as magnetic here are 1/3 of the Y and all of the Sc."]}}